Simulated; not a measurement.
{"formula": "Ra2CoReO6", "space_group": "Fm-3m", "property": "effective masses", "method": {"name": "r²SCAN+U without spin–orbit coupling or phonons, as the bare bands' conductivity masses, averaged over each edge's carriers at 300 K", "program": "The DFT code and BoltzTraP2 26.3.1", "known_error": "Our tests don't cover masses that fail their checks, or that are from a gap under 0.1 eV."}, "notes": ["These masses can depend strongly on the U, and with the same U two codes differed by a quarter in one of our tests. Real carriers in such a crystal may hop as small polarons, which are left out.", "The remaining notes are on the crystal's structure and ground state.", "Nearly all the compounds of Ra from which the hull is built are copies of like elements' compounds, so a missing competing phase is likelier than usual.", "The ground state's two gaps alone don't show whether spin–orbit coupling has inverted the bands.", "The magnetic orders were compared without spin–orbit coupling, which is strong on Re, and can change which is lowest.", "r²SCAN+U can choose the wrong magnetic order, or give one to a crystal that really has none."], "caution": "Some of these results are doubtful; see the notes after them.", "structure": {"cell": {"a": 8.218}, "sites": [["Ra", "8c", 0.25, 0.25, 0.25], ["Co", "4a", 0, 0, 0], ["Re", "4b", 0.5, 0.5, 0.5], ["O", "24e", 0.265, 0, 0]], "relaxed_in": "r²SCAN+U (U = 2.3 eV on Co)", "starting_structure": "a guess, made by putting other elements into another crystal's structure, with its cell estimated from like compounds, by learned potentials and a fit to DFT's volumes"}, "values": {"electron_mass_mₑ": null, "hole_mass_mₑ": null}, "ground_state": {"method": "r²SCAN+U", "program": "dft", "energy_above_hull_meV_per_atom": 31, "magnetic_order": "ferrimagnetic"}, "notes_on_the_results": {"notes": ["Carrier masses, by BoltzTraP2 on the DFT code's bands in r²SCAN+U without spin–orbit coupling, whose gap is 0.08 eV. They are averaged over the carriers in all of a band edge's valleys at 300 K, with one relaxation time, and over magnetic domains. Below, k is in the reciprocal axes of the conventional cell. The figures in these notes are only a guide, and aren't given as values.", "Electrons, whose edge lies at a point near k = (0.99, 0.5, 0.01): 0.86 mₑ in all directions. Their density-of-states mass, that of one band with both spins which would hold as many carriers as all their valleys do, is 3.86 mₑ. At the edge's own wavevector, the next band of its spin lies 0.48 eV higher. Among the states within 0.1 eV of the edge, that vertical distance falls to about 0.15 eV. The other spin's edge lies about 0.28 eV higher.", "Holes, whose edge lies at a point near k = (0.65, 0.39, 0.39): 1.47 mₑ in all directions. Their density-of-states mass, that of one band with both spins which would hold as many carriers as all their valleys do, is 6.29 mₑ. At the edge's own wavevector, the next band of its spin lies 2.12 eV lower. Among the states within 0.1 eV of the edge, that vertical distance falls to about 1.98 eV. The other spin's edge lies about 2.20 eV lower.", "With a gap under 0.1 eV the masses are unsure, since a slight error in the levels could close it, or change a light mass greatly.", "The remaining notes are on the crystal's structure and ground state.", "The lowest calculated mixture of competing phases rests on the fitted energy of Co, with which that metal's compounds are usually off by 0.1 eV for each of its atoms, and seldom by over 0.3. Alloys and other metal-rich compounds of Co are left out in r²SCAN+U, and one of them might lower the mixture.", "The crystal has moments on Re, which has no U, and in our tests on such compounds so narrow a gap in r²SCAN+U was typically a seventh of HSE06's."]}, "run_times": {"this_property": ["r²SCAN+U single point with band energies, 6 runs (10 atoms, 8×8×8 k-mesh, spin-polarised): from 27 s (bands at 254 k-points) to 70 s (bands at 320 k-points) on 16 vCPUs, summing to 4.6 min.", "r²SCAN+U single point with band energies (10 atoms, 8×8×8 k-mesh, bands at 1 k-point, spin-polarised): 1.9 min on 4 vCPUs (Intel Xeon).", "BoltzTraP2, band interpolation and Boltzmann transport (10 atoms, 4 bands, 782 irreducible k-points): 27 s on 4 vCPUs (AMD EPYC).", "Together these used 83 vCPU-minutes."]}}